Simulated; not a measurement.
{"formula": "LaAu2Al4", "space_group": "Pnma", "property": "electric field gradients and quadrupole couplings", "method": {"name": "r²SCAN", "program": "dft", "known_error": "These runs use's own PAW data, which differ from the ground state's."}, "notes": ["The gradients are for atoms at rest. Vzz is the tensor's principal value of largest size. A coupling is the size of eQVzz/h, for the isotope's tabulated quadrupole moment Q (Stone, IAEA, INDC(NDS)-0833, 2021). A site's number counts its element's sites in the structure's order.", "Spin–orbit coupling is left out, which can move the gradients at and beside Au. In our tests it moved some heavy elements' by next to nothing, and Bi's in Bi₂Se₃ by over half."], "caution": "Some of these results are doubtful; see the notes after them.", "values": {"sites": {"La": {"Vzz_1e21_V_per_m2": 7.65, "asymmetry": 0.73, "isotope": "139La", "quadrupole_coupling_size_MHz": 38.1, "highest_NQR_line_MHz": 7.7}, "Au1": {"Vzz_1e21_V_per_m2": 5.15, "asymmetry": 0.12, "Vzz_axis": "towards a neighbouring Al", "isotope": "197Au", "quadrupole_coupling_size_MHz": 68.1, "highest_NQR_line_MHz": 34.1}, "Au2": {"Vzz_1e21_V_per_m2": 8.75, "asymmetry": 0.32, "Vzz_axis": "towards a neighbouring Al", "isotope": "197Au", "quadrupole_coupling_size_MHz": 116, "highest_NQR_line_MHz": 58.8}, "Al1": {"Vzz_1e21_V_per_m2": -1.69, "asymmetry": 0.99, "isotope": "27Al", "quadrupole_coupling_size_MHz": 5.99, "highest_NQR_line_MHz": 1.59}, "Al2": {"Vzz_1e21_V_per_m2": 1.49, "asymmetry": 0.88, "isotope": "27Al", "quadrupole_coupling_size_MHz": 5.28, "highest_NQR_line_MHz": 1.42}, "Al3": {"Vzz_1e21_V_per_m2": -1.54, "asymmetry": 0.31, "isotope": "27Al", "quadrupole_coupling_size_MHz": 5.45, "highest_NQR_line_MHz": 1.61}, "Al4": {"Vzz_1e21_V_per_m2": 3.14, "asymmetry": 0.18, "isotope": "27Al", "quadrupole_coupling_size_MHz": 11.1, "highest_NQR_line_MHz": 3.32}}}, "structure": {"cell": {"a": 17.45, "b": 4.423, "c": 6.913}, "sites": [["La", "4c", 0.1379, 0.25, 0.0074], ["Au", "4c", 0.2158, 0.25, 0.5264], ["Au", "4c", 0.4642, 0.25, 0.7518], ["Al", "4c", 0.0681, 0.25, 0.4796], ["Al", "4c", 0.3087, 0.25, 0.2218], ["Al", "4c", 0.316, 0.25, 0.826], ["Al", "4c", 0.4649, 0.25, 0.3352]], "relaxed_in": "r²SCAN", "starting_structure": "a calculated one from the Alexandria database"}, "ground_state": {"method": "r²SCAN", "program": "dft", "energy_above_hull_meV_per_atom": 53, "magnetic_order": "none"}, "notes_on_the_results": {"notes": ["At Au1, a coarser mesh of k-points changes the gradient by 11%.", "At Au2, a coarser mesh of k-points changes the gradient by 6%.", "By Löwdin's projections in the DFT code, Au1's d orbitals hold 9.49 electrons, and dxy + dx²−y² − (dxz + dyz)/2 − dz² is −0.01, with z along the axis of Vzz; Au2's d orbitals hold 9.49 electrons, and dxy + dx²−y² − (dxz + dyz)/2 − dz² is −0.04, with z along the axis of Vzz. These counts move charge from anions to cations, so they compare only between sites with like neighbours, and to about 0.03 electron. A positive imbalance makes Vzz more positive, but uneven p orbitals, which aren't counted, often outweigh it.", "The gradient at Au1 and Au2 is less sure than the known error says. Those of linear gold(I) were 11 to 38% too small, and those of square-planar gold(III) up to 1.9 mm/s off, most of all where the measured one is near zero.", "At La, Al1, Al2, Al3 and Al4, a coarser mesh of k-points may change the gradient by up to a quarter, or by 0.04 × 10²¹ V/m² where it is small.", "Where the asymmetry is near 1, Vzz's sign and axis say little."]}, "run_times": {"this_property": ["r²SCAN single point with electric field gradients (28 atoms, 192 k-points): 3.5 min on 4 vCPUs (Intel Xeon).", "r²SCAN single point with electric field gradients on a coarser k-mesh as a check (28 atoms, 100 k-points): 58 s on 4 vCPUs (Intel Xeon).", "r²SCAN single point (28 atoms, 160 k-points): 31 s on 16 vCPUs (Intel Xeon).", "Together these used 26 vCPU-minutes."]}}